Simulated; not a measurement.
{"subject": "A step of wet etching: the Si–Ge bond of Si(OSiH₃)₂(GeH₃)–GeH₃, attacked in water by HF, with 3 further water molecules", "context": "The cluster is a free molecule that stands for one site of SiGe under its native oxide, with no lattice to hold it. The etchant is met in dilute HF. Clusters and etchants are crossed systematically, so this needn't be a workable etch, and one step's rate isn't a film's etch rate.", "cluster_smiles": "[SiH3]O[Si:1]([GeH3])(O[SiH3])[GeH3:2]", "etchant_smiles": "[FH:3]", "numbered_atoms": "1 is the centre, 2 leaves it, and 3 or an atom like it attacks. Protons on N, O, S and halogens are free to move, so the names are of the starting forms.", "total_charge": 0, "method": {"search": "A learned potential (OrbMol-v2), with a correction for the solvent that we fitted to DFT, searched at random for the complexes, intermediates and saddles, with protons passing directly or by way of the other molecules. It kept only paths on which the named etchant breaks the named bond, though a water may bind the centre too, and which leave the cluster's other bonds whole. So an attack by another of the molecules, on another bond or on a capping group may be faster. Most of that search ran on a quicker network that we taught to copy the potential, which then refined the lowest. All structures are closed shells, so no path by way of radicals, or of the solid's own electrons and holes, was searched.", "structures_and_vibrations": "B3LYP-D4 in PySCF, in a C-PCM continuum of water with SMD's radii (but at least 2 Å for metals), then converged the lowest candidates, followed each saddle downhill to both its ends by relaxations in short steps, and gave the vibrations, by differences of its forces. Its basis is def2-SVP on H to F, and def2-TZVP on heavier atoms without the main groups' f functions, with diffuse functions on N, chalcogens and halogens. Every structure, vibration and energy here is from DFT or beyond. ", "energies": "Final energies are single points by PySCF, in the def2-TZVPD basis with density fitting, in SMD's continuum of water at 25 °C, with SMD18's radii for Br and I and at least 2 Å for each metal. Elements past Kr have def2's scalar-relativistic core potentials, and there is no other relativity, no spin–orbit coupling and no counterpoise correction. The second continuum is C-PCM, with 1.2 times the van der Waals radii (1.32 Å for H, and at least 2.4 Å for metals) and no surface tensions. The values in a vacuum are on the same structures. There most ions with two or more negative charges don't bind their last electrons, which only the basis holds in. CCSD(T) is a composite estimate of its basis limit in a vacuum, with ωB97M-V's solvation energy added: Hartree–Fock in quadruple zeta, MP2's correlation extrapolated from triple and quadruple zeta (both by PySCF), and Psi4's DLPNO-CCSD(T) less its local MP2 in triple zeta, with its normal cut-offs, but for a tight one on pairs and looser ones on triples. The bases are jun-cc-pV(n+d)Z for H, B to F and Al to Cl, cc-pwCVnZ for the d block, and aug-cc-pwCVnZ less its highest diffuse shell for the heavier p block, with core potentials from Cu on. The d block's outer cores and the heavier p block's d shells are correlated, and other cores are frozen. On 14 small reactions of ours, the local approximation was 0.014 eV (0.6% of their mean size) from canonical CCSD(T) on average, and at most 0.04 eV (3%), and bound every complex a little too weakly.", "charges_and_bond_orders": "Charges, Wiberg's bond orders (both in intrinsic atomic orbitals) and frontier levels are ωB97M-V's in SMD. Atoms are numbered by their lines in that point's own structure, and angles are in degrees.", "free_energies": "A free energy adds to each method's energy the zero-point and thermal terms of a rigid rotor and harmonic oscillator, with Grimme's free-rotor entropy for soft modes, at 1 mol/L. Each state is the lowest arrangement that was found for it, with no symmetry number or entropy of conformers, so values are for one bond. Changes of conformer and of hydrogen bonds, the moves of protons away from an intermediate's centre or within the reactants' and products' complexes, and a metal's uptake of water are all taken to be fast.", "barriers_and_rates": "The barrier is the largest rise in free energy along the path, from the separate reactants, their complex, or any intermediate that is reached before that rise's top. B3LYP-D4, with estimated thermal terms, judges which minima off the path are so reached. But where such a minimum seemed deep enough to raise the barrier, and its way in lay within about 30 kJ/mol of that top, ωB97M-V at 25 °C settles it for all methods. Every method's barrier is along the path that is lowest by ωB97M-V, which needn't be its own lowest. Rates are Eyring's, with no tunnelling or recrossing. The continuum is that of pure water at 25 °C at every temperature, which is a rough stand-in for a hot or concentrated bath, and its own entropy is counted in the energy. Bringing molecules together costs a gas's entropy here, so a barrier from the separate reactants probably grows too fast with temperature, by roughly 15 kJ/mol in 100 K, and these rates give no reliable activation energy."}, "known_errors": "These calculations missed their check against measurements, in every method. On 31 measured rates of molecules in water, ωB97M-V's barriers are 13 kJ/mol (17%) off on average, which is over a hundredfold in rate. It orders 49 of 53 clearly different pairs of molecules' rates rightly, but its differences are about as far off as the measured ones are large. Against 19 etch rates of Si, Ge and their compounds, each taken as one site's barrier, it's 27 kJ/mol (30%) off, and orders only 16 of 21 clear pairs rightly, so it doesn't predict selectivities. Its 22 activation energies are 30 kJ/mol (51%) too low on average. No molecule tested an oxidation, fluoride's attack on Si, or any bond of Si or Ge but Si–O, and nothing tested HfO₂, ZrO₂, a low-k film or any III–V compound but AlN. For bonds of Ge, ωB97M-V rightly makes SiGe slower than Si in TMAH, but with a barrier 40 kJ/mol (46%) too high. That of Ge in H₂O₂ is 57 (83%) too high, which wrongly makes it slower than Si there, though it really etches far faster. In our own tests, three new searches in place of the one, with an earlier and less thorough way of following them up, moved 102 barriers by 4 kJ/mol (6%) on average, 13 of them by over 10, and by at most 26. Converging and vibrating the structures again in a triple-zeta basis on every atom moved 21 smaller cases' barriers by 1.2 kJ/mol (1.4%) on average, and by at most 4. The forces leave out the grid's response. Adding it, on a finer grid, moved 34 structures' free energies by 0.3 kJ/mol on average (0.4% of a typical barrier), and by at most 3.", "separate_reactants": {"about": "The zero of every level is the cluster alone at 1 mol/L, and the etchant together with its waters at 1 mol/L, each in the continuum.", "cluster": {"centre": "Si3", "centre's_charge": 1.13, "centre's_neighbours": [{"atoms": "Si3–Ge5", "group": "GeH₃, which leaves", "length_ang": 2.393, "bond_order": 0.92, "charge": 0.18}, {"atoms": "Si3–O2", "group": "O(Si)", "length_ang": 1.647, "bond_order": 0.73, "charge": -1.0, "hydrogen_bonds_accepted": 0, "angle_from_the_leaving_atom": 110}, {"atoms": "Si3–Ge4", "group": "GeH₃", "length_ang": 2.393, "bond_order": 0.92, "charge": 0.18, "angle_from_the_leaving_atom": 115}, {"atoms": "Si3–O6", "group": "O(Si)", "length_ang": 1.648, "bond_order": 0.73, "charge": -1.0, "hydrogen_bonds_accepted": 0, "angle_from_the_leaving_atom": 107}], "highest_filled_eV": -8.925, "lowest_empty_eV": 0.889}, "etchant_with_its_waters": {"molecules": "HF + 3 H₂O", "highest_filled_eV": -11.694}}, "mechanism": "associative: the centre takes a new group, and the bond breaks afterwards", "lowest_path_found": [{"point": "the reactants' complex", "molecules": "Ge₂Si₃H₁₂O₂ + HF + 3 H₂O", "free_energy_at_25_C_kJ_per_mol": {"ωB97M-V": 31.0, "PBE0-D3(BJ)": 29.2, "r²SCAN-D4": 28.3, "LC-ωPBE-D3(BJ)": 30.8, "ωB97M-V in C-PCM": 42.1}, "energy_without_thermal_terms_by_ωB97M-V_kJ_per_mol": -28.0, "centre": "Si3", "centre's_charge": 1.12, "centre's_neighbours": [{"atoms": "Si3–Ge7", "group": "GeH₃, which leaves", "length_ang": 2.399, "bond_order": 0.91, "charge": 0.16}, {"atoms": "Si3–O2", "group": "O(Si)", "length_ang": 1.665, "bond_order": 0.7, "charge": -0.99, "hydrogen_bonds_accepted": 1, "angle_from_the_leaving_atom": 109}, {"atoms": "Si3–Ge4", "group": "GeH₃", "length_ang": 2.398, "bond_order": 0.92, "charge": 0.19, "angle_from_the_leaving_atom": 113}, {"atoms": "Si3–O5", "group": "O(Si)", "length_ang": 1.639, "bond_order": 0.75, "charge": -1.0, "hydrogen_bonds_accepted": 0, "angle_from_the_leaving_atom": 110}]}, {"point": "saddle 1", "what": "Between the two ends of its descents, Si3–F8 forms, H24 moves from O10 to O11 and H28 moves from F8 to O10.", "unstable_mode_per_cm": "472i", "that_mode_mostly_changes": ["O11–H24", "O10–H24"], "free_energy_at_25_C_kJ_per_mol": {"ωB97M-V": 49.1, "PBE0-D3(BJ)": 52.7, "r²SCAN-D4": 43.7, "LC-ωPBE-D3(BJ)": 50.9, "ωB97M-V in C-PCM": 61.7}, "energy_without_thermal_terms_by_ωB97M-V_kJ_per_mol": -9.4, "centre": "Si3", "centre's_charge": 1.15, "centre's_neighbours": [{"atoms": "Si3–Ge7", "group": "GeH₃, which leaves", "length_ang": 2.396, "bond_order": 0.91, "charge": 0.17}, {"atoms": "Si3–O2", "group": "O(Si)", "length_ang": 1.701, "bond_order": 0.65, "charge": -0.98, "hydrogen_bonds_accepted": 1, "angle_from_the_leaving_atom": 120}, {"atoms": "Si3–Ge4", "group": "GeH₃", "length_ang": 2.398, "bond_order": 0.9, "charge": 0.16, "angle_from_the_leaving_atom": 122}, {"atoms": "Si3–O5", "group": "O(Si)", "length_ang": 1.744, "bond_order": 0.57, "charge": -1.04, "hydrogen_bonds_accepted": 0, "angle_from_the_leaving_atom": 91}, {"atoms": "Si3–F8", "group": "F", "length_ang": 1.921, "bond_order": 0.32, "charge": -0.62, "hydrogen_bonds_accepted": 1, "angle_from_the_leaving_atom": 88}], "other_changing_bonds": [{"atoms": "F8–H28", "length_ang": 1.52, "bond_order": 0.15}, {"atoms": "O10–H24", "length_ang": 1.192, "bond_order": 0.43}, {"atoms": "O11–H24", "length_ang": 1.226, "bond_order": 0.4}]}, {"point": "intermediate 1", "what": "an adduct", "molecules": "Ge₂Si₃H₁₂O₂F⁻ + H₃O⁺ + 2 H₂O", "free_energy_at_25_C_kJ_per_mol": {"ωB97M-V": 44.7, "PBE0-D3(BJ)": 49.1, "r²SCAN-D4": 43.7, "LC-ωPBE-D3(BJ)": 47.8, "ωB97M-V in C-PCM": 62.4}, "energy_without_thermal_terms_by_ωB97M-V_kJ_per_mol": -20.4, "centre": "Si3", "centre's_charge": 1.2, "centre's_neighbours": [{"atoms": "Si3–Ge7", "group": "GeH₃, which leaves", "length_ang": 2.406, "bond_order": 0.89, "charge": 0.15}, {"atoms": "Si3–O2", "group": "O(Si)", "length_ang": 1.837, "bond_order": 0.46, "charge": -0.99, "hydrogen_bonds_accepted": 1, "angle_from_the_leaving_atom": 92}, {"atoms": "Si3–Ge4", "group": "GeH₃", "length_ang": 2.402, "bond_order": 0.89, "charge": 0.14, "angle_from_the_leaving_atom": 125}, {"atoms": "Si3–O5", "group": "O(Si)", "length_ang": 1.682, "bond_order": 0.68, "charge": -0.99, "hydrogen_bonds_accepted": 0, "angle_from_the_leaving_atom": 117}, {"atoms": "Si3–F8", "group": "F", "length_ang": 1.777, "bond_order": 0.43, "charge": -0.65, "hydrogen_bonds_accepted": 0, "angle_from_the_leaving_atom": 89}]}, {"point": "saddle 2", "what": "Between the two ends of its descents, Si3–Ge7 breaks.", "unstable_mode_per_cm": "69i", "that_mode_mostly_changes": ["Si3–Ge7"], "free_energy_at_25_C_kJ_per_mol": {"ωB97M-V": 65.1, "PBE0-D3(BJ)": 68.0, "r²SCAN-D4": 59.7, "LC-ωPBE-D3(BJ)": 76.6, "ωB97M-V in C-PCM": 85.8}, "energy_without_thermal_terms_by_ωB97M-V_kJ_per_mol": 1.8, "centre": "Si3", "centre's_charge": 1.4, "centre's_neighbours": [{"atoms": "Si3–Ge7", "group": "GeH₃, which leaves", "length_ang": 2.73, "bond_order": 0.52, "charge": -0.16}, {"atoms": "Si3–O2", "group": "O(Si)", "length_ang": 1.66, "bond_order": 0.7, "charge": -1.01, "hydrogen_bonds_accepted": 0, "angle_from_the_leaving_atom": 92}, {"atoms": "Si3–Ge4", "group": "GeH₃", "length_ang": 2.407, "bond_order": 0.88, "charge": 0.15, "angle_from_the_leaving_atom": 85}, {"atoms": "Si3–O5", "group": "O(Si)", "length_ang": 1.683, "bond_order": 0.66, "charge": -0.99, "hydrogen_bonds_accepted": 1, "angle_from_the_leaving_atom": 91}, {"atoms": "Si3–F8", "group": "F", "length_ang": 1.71, "bond_order": 0.47, "charge": -0.65, "hydrogen_bonds_accepted": 0, "angle_from_the_leaving_atom": 174}]}, {"point": "intermediate 2", "what": "an intermediate with the bond broken and a new group on the centre", "molecules": "GeSi₃H₉O₂F + GeH₃⁻ + H₃O⁺ + 2 H₂O", "free_energy_at_25_C_kJ_per_mol": {"ωB97M-V": 31.0, "PBE0-D3(BJ)": 40.1, "r²SCAN-D4": 31.6, "LC-ωPBE-D3(BJ)": 48.3, "ωB97M-V in C-PCM": 44.8}, "energy_without_thermal_terms_by_ωB97M-V_kJ_per_mol": -21.9, "centre": "Si3", "centre's_charge": 1.6, "centre's_neighbours": [{"atoms": "Si3–Ge7", "group": "GeH₃, which leaves", "length_ang": 4.216, "bond_order": 0, "charge": -0.3}, {"atoms": "Si3–O2", "group": "O(Si)", "length_ang": 1.638, "bond_order": 0.73, "charge": -1.0, "hydrogen_bonds_accepted": 1, "angle_from_the_leaving_atom": 66}, {"atoms": "Si3–Ge4", "group": "GeH₃", "length_ang": 2.376, "bond_order": 0.91, "charge": 0.17, "angle_from_the_leaving_atom": 72}, {"atoms": "Si3–O5", "group": "O(Si)", "length_ang": 1.617, "bond_order": 0.76, "charge": -1.0, "hydrogen_bonds_accepted": 0, "angle_from_the_leaving_atom": 85}, {"atoms": "Si3–F8", "group": "F", "length_ang": 1.624, "bond_order": 0.61, "charge": -0.58, "hydrogen_bonds_accepted": 0, "angle_from_the_leaving_atom": 168}]}, {"point": "saddle 3", "what": "Between the two ends of its descents, H30 moves from O11 to Ge7.", "unstable_mode_per_cm": "478i", "that_mode_mostly_changes": ["Ge7–H30", "O11–H30"], "free_energy_at_25_C_kJ_per_mol": {"ωB97M-V": 27.6, "PBE0-D3(BJ)": 35.9, "r²SCAN-D4": 25.6, "LC-ωPBE-D3(BJ)": 42.9, "ωB97M-V in C-PCM": 39.8}, "energy_without_thermal_terms_by_ωB97M-V_kJ_per_mol": -20.3, "note": "By ωB97M-V, with the thermal terms, it lies under a neighbouring minimum, and so is no barrier from that side.", "centre": "Si3", "centre's_charge": 1.6, "centre's_neighbours": [{"atoms": "Si3–Ge7", "group": "GeH₃, which leaves", "length_ang": 4.248, "bond_order": 0, "charge": -0.22}, {"atoms": "Si3–O2", "group": "O(Si)", "length_ang": 1.637, "bond_order": 0.73, "charge": -1.0, "hydrogen_bonds_accepted": 1, "angle_from_the_leaving_atom": 66}, {"atoms": "Si3–Ge4", "group": "GeH₃", "length_ang": 2.376, "bond_order": 0.91, "charge": 0.17, "angle_from_the_leaving_atom": 73}, {"atoms": "Si3–O5", "group": "O(Si)", "length_ang": 1.617, "bond_order": 0.76, "charge": -1.0, "hydrogen_bonds_accepted": 0, "angle_from_the_leaving_atom": 84}, {"atoms": "Si3–F8", "group": "F", "length_ang": 1.624, "bond_order": 0.61, "charge": -0.58, "hydrogen_bonds_accepted": 0, "angle_from_the_leaving_atom": 169}], "other_changing_bonds": [{"atoms": "Ge7–H30", "length_ang": 1.968, "bond_order": 0.42}, {"atoms": "O11–H30", "length_ang": 1.146, "bond_order": 0.49}]}, {"point": "the products' complex", "molecules": "GeSi₃H₉O₂F + GeH₄ + 3 H₂O", "free_energy_at_25_C_kJ_per_mol": {"ωB97M-V": -86.7, "PBE0-D3(BJ)": -63.8, "r²SCAN-D4": -74.7, "LC-ωPBE-D3(BJ)": -77.9, "ωB97M-V in C-PCM": -76.5}, "energy_without_thermal_terms_by_ωB97M-V_kJ_per_mol": -132.0, "centre": "Si3", "centre's_charge": 1.59, "centre's_neighbours": [{"atoms": "Si3–Ge7", "group": "GeH₄, which leaves", "length_ang": 4.179, "bond_order": 0, "charge": 0.39}, {"atoms": "Si3–O2", "group": "O(Si)", "length_ang": 1.608, "bond_order": 0.77, "charge": -1.0, "hydrogen_bonds_accepted": 0}, {"atoms": "Si3–Ge4", "group": "GeH₃", "length_ang": 2.378, "bond_order": 0.91, "charge": 0.18}, {"atoms": "Si3–O5", "group": "O(Si)", "length_ang": 1.636, "bond_order": 0.73, "charge": -1.0, "hydrogen_bonds_accepted": 1}, {"atoms": "Si3–F8", "group": "F", "length_ang": 1.63, "bond_order": 0.61, "charge": -0.57, "hydrogen_bonds_accepted": 1}]}], "barrier": {"at_25_C_kJ_per_mol": {"ωB97M-V": 65.1, "PBE0-D3(BJ)": 68.0, "r²SCAN-D4": 59.7, "LC-ωPBE-D3(BJ)": 76.6, "ωB97M-V in C-PCM": 85.8}, "range_over_the_methods_kJ_per_mol": 26.1, "that_range_as_percent_of_ωB97M-V's_barrier": 40, "by_ωB97M-V_it_runs": "from the separate reactants to saddle 2", "its_parts_by_ωB97M-V_kJ_per_mol": {"energy_in_a_vacuum": 74.8, "the_continuum": -73.0, "zero_point_energy": 5.5, "thermal_enthalpy": -1.8, "minus_T_times_entropy": 59.7}, "the_same_rise_by_the_structures'_B3LYP-D4_kJ_per_mol": 90.4}, "rates": [{"celsius": 25, "barrier_by_ωB97M-V_kJ_per_mol": 65.1, "log10_of_the_rate_per_second_with_1_mol_per_L_of_etchant": {"ωB97M-V": 1.4, "PBE0-D3(BJ)": 0.9, "r²SCAN-D4": 2.3, "LC-ωPBE-D3(BJ)": -0.6, "ωB97M-V in C-PCM": -2.2}, "log10_of_the_dilute_rate_constant_from_the_separate_reactants_by_ωB97M-V_L_per_mol_s": 1.4}, {"celsius": 80, "barrier_by_ωB97M-V_kJ_per_mol": 75.9, "log10_of_the_rate_per_second_with_1_mol_per_L_of_etchant": {"ωB97M-V": 1.6, "PBE0-D3(BJ)": 1.2, "r²SCAN-D4": 2.4, "LC-ωPBE-D3(BJ)": -0.1, "ωB97M-V in C-PCM": -1.4}}], "net_reaction": {"about": "That bond's reaction with the neutral reagent, between separate molecules in the continuum with no explicit water, each at 1 mol/L but for water, which is pure. Against eight measured equilibria, ωB97M-V's net reactions are 28 kJ/mol (109%) too favourable for the four in which HF replaces a borate's OH, and 6 (47%) off on average for the rest. Against the NBS tables (Wagman et al., J. Phys. Chem. Ref. Data 11, Suppl. 2, 1982), ωB97M-V in SMD hydrates a lone HF 14 kJ/mol (43%) too weakly, and a water 4 kJ/mol (16%) too strongly, which by itself makes the side with HF too high.", "smiles": "F + [SiH3]O[Si]([GeH3])([GeH3])O[SiH3] >> F[Si]([GeH3])(O[SiH3])O[SiH3] + [GeH4]", "free_energy_at_25_C_kJ_per_mol": {"ωB97M-V": -145.7, "PBE0-D3(BJ)": -126.3, "r²SCAN-D4": -143.9, "LC-ωPBE-D3(BJ)": -134.3, "CCSD(T)": -140.7, "ωB97M-V in C-PCM": -146.0}, "energy_without_thermal_terms_by_ωB97M-V_kJ_per_mol": -137.6}, "starts_in_the_search": 9594, "series": ["Si–GeH₃, with GeH₃ or OSiH₃ on the centre, in which what changes is the number of OSiH₃ groups on the centre", "Si(OSiH₃)₂(GeH₃)–GeH₃ with each etchant"], "structures_ang": {"the separate cluster": ["Si -0.542 -0.735 2.701", "O -0.265 -0.852 1.081", "Si 0.354 -0.154 -0.276", "Ge 0.014 -1.708 -2.064", "Ge 2.636 0.463 0.093", "O -0.474 1.237 -0.580", "Si -1.957 1.909 -0.843", "H -0.827 -2.094 3.216", "H 0.654 -0.180 3.380", "H -1.705 0.151 2.946", "H -1.479 -2.077 -2.194", "H 0.810 -3.005 -1.810", "H 0.483 -1.113 -3.408", "H 2.746 1.487 1.244", "H 3.237 1.099 -1.177", "H 3.487 -0.770 0.461", "H -2.732 1.923 0.420", "H -1.749 3.294 -1.323", "H -2.692 1.125 -1.865"], "the reactants' complex": ["Si 0.399 -2.023 2.514", "O 0.047 -0.992 1.258", "Si -0.299 0.613 0.983", "Ge 1.747 1.798 0.587", "O -1.195 0.661 -0.388", "Si -2.705 0.556 -1.050", "Ge -1.556 1.488 2.831", "F -0.896 -1.392 -2.959", "O 2.693 -0.832 -2.056", "O 0.555 -2.249 -1.244", "O 0.778 0.828 -3.165", "H 0.277 -3.400 1.992", "H 1.779 -1.773 2.990", "H -0.562 -1.793 3.618", "H 1.703 2.543 -0.762", "H 1.986 2.837 1.702", "H 2.953 0.833 0.576", "H -2.644 1.074 -2.433", "H -3.179 -0.846 -1.034", "H -3.634 1.390 -0.247", "H -0.726 1.410 4.128", "H -2.870 0.708 3.044", "H -1.902 2.968 2.567", "H 0.300 -1.867 -0.379", "H 3.127 -0.384 -1.313", "H 2.110 -0.145 -2.463", "H 1.418 -1.803 -1.472", "H -0.307 -1.782 -2.204", "H 0.084 0.138 -3.165", "H 0.517 1.437 -2.456"], "saddle 1": ["Si -0.853 -0.989 -2.143", "O -0.570 -0.711 -0.538", "Si 0.846 -0.614 0.399", "Ge 2.571 -2.224 -0.032", "O 0.147 -1.465 1.751", "Si -1.071 -2.547 1.890", "Ge 1.228 1.316 1.767", "F 1.613 0.355 -1.072", "O -2.447 1.063 0.466", "O 0.656 2.587 -1.788", "O -1.170 3.197 -0.327", "H -0.805 0.267 -2.928", "H 0.133 -1.952 -2.685", "H -2.217 -1.563 -2.243", "H 2.271 -3.612 0.590", "H 3.912 -1.757 0.590", "H 2.861 -2.459 -1.535", "H -1.014 -3.588 0.828", "H -2.405 -1.894 1.820", "H -0.954 -3.218 3.210", "H 1.789 2.569 1.055", "H 2.241 0.961 2.886", "H -0.065 1.751 2.500", "H -0.260 2.870 -1.080", "H -2.481 1.013 1.434", "H -1.841 0.339 0.193", "H 0.318 2.459 -2.691", "H 1.052 1.700 -1.504", "H -1.685 2.384 -0.007", "H -1.801 3.761 -0.805"], "intermediate 1": ["Si -0.811 2.449 -0.486", "O -0.261 1.008 0.101", "Si 0.993 -0.086 -0.677", "Ge 2.396 0.010 1.271", "O 1.219 1.075 -1.872", "Si 2.157 1.227 -3.211", "Ge -0.653 -1.792 -1.088", "F 2.216 -1.138 -1.422", "O -1.396 0.090 2.151", "O -0.183 -2.094 2.832", "O -3.697 -0.711 1.281", "H -1.864 2.903 0.463", "H -1.431 2.321 -1.827", "H 0.244 3.491 -0.531", "H 2.749 -1.395 1.824", "H 1.816 0.810 2.464", "H 3.758 0.669 0.925", "H 3.602 1.206 -2.875", "H 1.873 0.159 -4.202", "H 1.828 2.540 -3.819", "H -0.397 -2.564 -2.409", "H -0.677 -2.882 0.017", "H -2.108 -1.257 -1.176", "H -3.528 -1.014 0.372", "H 0.737 -1.942 3.104", "H -0.906 0.481 1.312", "H -0.116 -2.612 2.012", "H -0.894 -0.750 2.438", "H -4.345 0.007 1.190", "H -2.318 -0.207 1.836"], "saddle 2": ["Si 2.407 -3.034 -0.903", "O 1.451 -2.315 0.221", "Si 0.593 -0.933 0.552", "Ge 1.524 0.875 1.840", "O -0.945 -0.867 -0.129", "Si -1.578 -0.959 -1.656", "Ge 1.659 0.354 -1.607", "F -0.038 -1.595 1.996", "O -1.973 2.197 1.906", "O -1.147 2.831 -0.405", "O -2.763 -0.166 1.812", "H 3.618 -2.223 -1.179", "H 2.818 -4.348 -0.353", "H 1.667 -3.245 -2.171", "H 0.714 1.202 3.123", "H 2.950 0.486 2.304", "H 1.665 2.194 1.048", "H -3.021 -1.252 -1.487", "H -1.424 0.322 -2.382", "H -0.929 -2.046 -2.422", "H 1.732 -0.121 -3.109", "H 3.157 0.772 -1.362", "H 1.020 1.786 -1.807", "H -1.831 2.631 -1.065", "H -2.328 1.196 1.883", "H -2.162 -0.566 1.137", "H -0.346 2.373 -0.727", "H -1.233 2.237 2.540", "H -1.601 2.436 0.965", "H -3.657 -0.222 1.438"], "intermediate 2": ["Si 0.064 -2.661 -1.373", "O -0.234 -1.032 -1.605", "Si -1.436 0.066 -1.425", "Ge -0.769 2.085 -0.365", "O -2.737 -0.630 -0.762", "Si -3.678 -1.078 0.521", "Ge 0.513 -0.949 2.173", "F -1.880 0.440 -2.942", "O 2.345 0.184 -1.927", "O 2.762 3.033 1.152", "O 2.861 0.485 0.597", "H 1.251 -2.788 -0.502", "H -1.117 -3.303 -0.759", "H 0.340 -3.257 -2.700", "H -0.615 1.874 1.148", "H 0.559 2.586 -0.956", "H -1.864 3.137 -0.626", "H -3.479 -0.136 1.645", "H -5.087 -1.028 0.066", "H -3.333 -2.456 0.932", "H -0.215 -0.237 3.395", "H -0.808 -1.269 1.351", "H 0.647 -2.385 2.848", "H 2.075 -0.009 1.138", "H 1.435 -0.174 -1.953", "H 2.293 1.040 -2.381", "H 2.697 3.199 2.106", "H 1.943 3.400 0.779", "H 2.658 0.387 -0.399", "H 2.809 1.474 0.827"], "saddle 3": ["Si 1.907 2.069 1.101", "O 0.284 1.706 0.944", "Si -0.893 0.832 1.672", "Ge -2.239 -0.406 0.155", "O -0.276 -0.042 2.885", "Si 0.386 -1.410 3.534", "Ge 1.770 -1.454 -0.721", "F -1.851 1.933 2.385", "O -1.737 -1.188 -3.581", "O -0.432 2.460 -1.747", "O 0.378 0.252 -2.922", "H 2.017 3.523 1.361", "H 2.576 1.730 -0.172", "H 2.485 1.303 2.225", "H -2.755 0.516 -0.961", "H -1.439 -1.562 -0.462", "H -3.440 -0.974 0.936", "H 1.859 -1.279 3.565", "H -0.013 -2.591 2.736", "H -0.135 -1.536 4.915", "H 1.378 -2.983 -0.583", "H 1.511 -1.038 0.783", "H 3.344 -1.617 -0.626", "H -1.522 -1.882 -4.225", "H -2.010 -1.667 -2.781", "H 0.043 1.098 -2.479", "H -1.393 2.568 -1.836", "H -0.287 2.294 -0.794", "H -0.432 -0.289 -3.187", "H 0.914 -0.363 -2.118"], "the products' complex": ["Si -2.198 -0.636 -1.284", "O -1.102 -0.621 -0.052", "Si -0.362 -0.246 1.325", "Ge -1.554 1.271 2.715", "O 1.157 0.241 0.961", "Si 2.490 1.047 1.558", "Ge 0.040 3.042 -1.224", "F -0.185 -1.658 2.120", "O -0.471 -4.090 0.377", "O 1.808 -0.745 -1.711", "O 0.324 -3.037 -2.068", "H -3.286 0.321 -0.978", "H -1.516 -0.243 -2.535", "H -2.751 -2.002 -1.405", "H -0.850 1.381 4.078", "H -1.600 2.653 2.045", "H -2.985 0.744 2.916", "H 3.331 0.086 2.306", "H 2.038 2.136 2.452", "H 3.228 1.588 0.398", "H -0.229 4.361 -1.970", "H -1.298 2.375 -0.868", "H 0.820 3.335 0.069", "H 1.568 -0.405 -0.829", "H -0.174 -3.691 -0.474", "H -0.389 -3.372 1.024", "H 1.517 -0.050 -2.321", "H 0.889 -3.664 -2.544", "H 0.862 2.102 -2.120", "H 0.877 -2.224 -1.964"]}, "run_times": ["search by a learned potential (OrbMol-v2) plus a model of solvation (30 atoms): 1,382 s on 32 vCPUs (Intel Xeon).", "convergence of saddles, with the descents to their ends, by B3LYP-D4 in C-PCM water, in PySCF, 3 runs (30 atoms): 1,088 to 1,358 s each on 16 vCPUs (AMD EPYC, Intel Xeon).", "relaxation of the lowest candidates by B3LYP-D4 in C-PCM water, in PySCF, 4 runs (30 atoms): 692 to 986 s each on 16 vCPUs (AMD EPYC, Intel Xeon).", "vibrations by B3LYP-D4 in C-PCM water, in PySCF, 7 runs (30 atoms): 736 to 1,843 s each on 32 vCPUs (AMD EPYC, Intel Xeon).", "search by a learned potential (OrbMol-v2) plus a model of solvation, 3 runs (11 to 19 atoms): 123 to 238 s each on 16 vCPUs (AMD EPYC).", "relaxation of the lowest candidates by B3LYP-D4 in C-PCM water, in PySCF, 2 runs (16 to 19 atoms): 279 to 553 s each on 8 vCPUs (AMD EPYC).", "vibrations by B3LYP-D4 in C-PCM water, in PySCF, 2 runs (16 to 19 atoms): 167 to 465 s each on 16 vCPUs (AMD EPYC).", "relaxation of the lowest candidates by B3LYP-D4 in C-PCM water, in PySCF, 3 runs (2 to 11 atoms): 12 to 117 s each on 4 vCPUs (AMD EPYC).", "vibrations by B3LYP-D4 in C-PCM water, in PySCF, 3 runs (2 to 11 atoms): 7 to 113 s each on 4 vCPUs (AMD EPYC).", "search by a learned potential (OrbMol-v2) plus a model of solvation, 2 runs (2 to 5 atoms): 11 to 15 s each on 4 vCPUs (AMD EPYC).", "def2-TZVPD single points in PySCF, in four functionals in SMD water, and in ωB97M-V also in C-PCM and a vacuum, 7 runs (30 atoms): 639 to 883 s each on 8 vCPUs (AMD EPYC, Intel Xeon).", "def2-TZVPD single points in PySCF, in four functionals in SMD water, and in ωB97M-V also in C-PCM and a vacuum, 5 runs (2 to 19 atoms): 11 to 429 s each on 4 vCPUs (AMD EPYC, Intel Xeon)."]}